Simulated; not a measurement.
{"formula": "HgIn2Te4", "space_group": "I-42m", "property": "the elastic constants, and the bulk, shear and Young's moduli", "method": {"name": "small strains, starting from the crystal as relaxed in revPBE", "program": "our DFT code", "run_in": "revPBE", "as_run": ["Our DFT code strained the relaxed crystal, in revPBE."], "in_general": "The cell is strained slightly along each independent direction, its atoms are relaxed, and the elastic constants are read from the stresses, in the ground state's own method and magnetic order. The moduli are Hill's means for a dense polycrystal at 0 K. They say how a perfect crystal gives at first, and nothing of when it yields or breaks. Our DFT code, VASP or ABINIT gives the forces and stresses, and our own scripts fit the constants to them. Outside our DFT code they also relax the atoms, and they correct VASP's stress for its cutoff.", "caveats": ["Two orderings of Hg and In have been reported. This is the one in I-42m, and the one in I-4 is calculated apart."]}, "notes": ["Our DFT code strained the relaxed crystal, in revPBE."], "values": {"bulk_modulus_in_GPa": 18, "shear_modulus_in_GPa": 11, "Young's_modulus_in_GPa": 27}, "structure": {"cell": {"a": 6.405, "c": 13.232}, "sites": [["Hg", "2a", 0, 0, 0], ["In", "4d", 0, 0.5, 0.25], ["Te", "8i", 0.2737, 0.2737, 0.1171]], "relaxed_in": "revPBE", "starting_structure": "a guess, made by ordering Hg and In as in a defect stannite, in the cell of an entry of the Crystallography Open Database"}, "notes_on_the_results": {"notes": ["Elastic constants in GPa (atoms relaxed under strains of about 1%, x along a and y in the plane of a and b): C₁₁ = 28.4, C₁₂ = 16.7, C₁₃ = 11.3, C₃₃ = 25.5, C₄₄ = 13.0, C₆₆ = 19.4.", "A polycrystal, by Hill's mean: bulk modulus 17.7 GPa, shear modulus 11.0 GPa, Young's modulus 27.4 GPa, Poisson's ratio 0.24."]}, "run_times": {"this_calculation": ["Our DFT code, revPBE relaxation in a fixed cell for the elastic constants, 4 runs (7 atoms, 11×11×11 k-mesh): from 62 s (6 steps) to 3.5 min (5 steps) on 16 vCPUs, summing to 8.1 min."]}}